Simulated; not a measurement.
{"formula": "BaAgScSe3", "space_group": "P2_1/m", "property": "point defect", "of": {"defect": "Mn on Sc's site"}, "method": {"name": "DD-RSH-CAM supercell at one k-point, with the atoms held where r²SCAN+rVV10 left them after a search in PBEsol, and corrected for its size", "program": "VASP 6.6.1, with our DFT code for the band gap and the permittivities, and pydefect 0.10.1 for the correction", "known_error": "Only four levels of V to Ni in semiconductors were checked, which were 0.5 eV from measured ones on average and up to 1.2."}, "notes": ["Charges from +4 to −2 were calculated, in a supercell of 48 atoms whose images lie 10.5 Å apart. There, at one mean-value k-point, away from Γ, VASP relaxed 40 defect structures with PBEsol, and then, with r²SCAN+rVV10, the best at each charge that the defect held. A relaxation stops, often at its first step in the second functional, once it is predicted to gain under 4 meV more in the first or 8 meV in the second, and that gain is counted. One that runs out of steps may have up to 50 meV left. The size correction (after Kumagai and Oba) uses a static permittivity of 13.0 to 18.9 by axis.", "VASP then ran DD-RSH-CAM on six of the defect's structures and on the perfect cell, with the atoms held. Those are the states that were stable in r²SCAN or might become so, with any other spin that lay lowest in PBEsol but that neither of the two could hold, and the hybrid hasn't tested any other charge. The valence-band top is the perfect cell's highest level, moved by r²SCAN's step from its k-point to the true top, and the gap of 1.8 eV is DD-RSH-CAM's by our DFT code. DD-RSH-CAM's share of exact exchange falls from 100% at short range to 14% at long range, which is the inverse of the crystal's electronic permittivity, and is half way between at 0.4 Å.", "Where Mn has a partly filled d or f shell, its levels are less sure, since its structures and spins come from semilocal functionals, and a hybrid too can misplace such a shell.", "Only the nearest neighbours are listed, so longer bonds may be left out.", "The remaining notes are on the crystal's structure and ground state.", "r²SCAN+rVV10 puts Cu's and Ag's filled d levels too high, so such a compound's gap is typically 0.6 to 1.1 eV too narrow, and can close."], "caution": "Some of these results are doubtful; see the notes after them.", "values": {"host_band_gap_eV": 1.75, "stable_charges": [0, -1], "further_charges_may_be_stable": true, "transition_levels": [{"charges": "0/-1", "above_valence_band_eV": null, "below_conduction_band_eV": null}]}, "structure": {"cell": {"a": 8.223, "b": 4.133, "c": 9.457, "beta": 107.6}, "sites": [["Ag", "2e", 0.0871, 0.25, 0.0933], ["Ba", "2e", 0.2249, 0.25, 0.7607], ["Sc", "2e", 0.6813, 0.25, 0.6533], ["Se", "2e", 0.1038, 0.25, 0.3732], ["Se", "2e", 0.544, 0.25, 0.3568], ["Se", "2e", 0.7278, 0.25, 0.9533]], "relaxed_in": "r²SCAN+rVV10", "starting_structure": "a calculated one from the Alexandria database"}, "ground_state": {"method": "r²SCAN+rVV10", "program": "our DFT code", "energy_above_hull_meV_per_atom": 0, "magnetic_order": "none"}, "notes_on_the_results": {"notes": ["As the Fermi level rises through the gap, the defect's charge goes from 0 to −1. (0/−1) isn't settled: at a charge of 0, a further hole may well be held like the one before it, but this method can't show by how much. It isn't known whether the defect can turn positive.", "Counting from the valence-band top, the study from r²SCAN+rVV10's energies, in HSE06's gap of 1.4 eV, has (0/−1) at 0.29 eV. That puts (0/−1) 1.13 eV below HSE06's conduction-band bottom.", "At a charge of −1, with five unpaired electrons and 98% of the atoms' spin on one Mn, it has 6 Se at 2.62 to 2.89 Å, where Sc had 6 Se at 2.69 to 2.78 Å.", "In DD-RSH-CAM some of the charge is in a band at a charge of +4 and −2, so those are left out.", "At a charge of 0, DD-RSH-CAM leaves a force of 0.8 eV/Å, net of any in the perfect cell, on an atom of a localised state that misses being stable by 0.07 eV, so that state might gain up to some tenths of an eV by relaxing.", "These further numbers aren't settled. By DD-RSH-CAM's own states, at +4, +2, +1, 0, −1 and −2, (0/−1) lies 0.05 eV inside the valence band.", "Another form of this crystal is 4 meV per atom lower, so this one may be unstable to a distortion that this supercell can't hold."]}, "run_times": {"this_property": ["Our DFT code, r²SCAN DFPT permittivity and Born charges with their ground state (12 atoms, 80 k-points, further k-points of its own for the field's response): 78 s on 16 vCPUs (AMD EPYC).", "Our DFT code, RPA@r²SCAN dielectric matrix at one q-point with its ground state (12 atoms, 2 k-points, 1,278 empty bands, 150 eV screening cutoff): 34 s on 16 vCPUs (AMD EPYC).", "Our DFT code, DD-RSH-CAM single point (12 atoms, 48 k-points): 2.0 min on 16 vCPUs (AMD EPYC).", "Our DFT code, DD-RSH-CAM's screened stand-in single point with band energies (12 atoms, 48 k-points, bands at 1 k-point): 3.2 min on 16 vCPUs (AMD EPYC).", "Our DFT code, r²SCAN single point, 2 runs (12 atoms): 12 s (36 k-points) and 22 s (120 k-points) on 4 vCPUs (AMD EPYC).", "Our DFT code, r²SCAN single point with band energies (12 atoms, 80 k-points, bands at 141 k-points): 20 s on 16 vCPUs (AMD EPYC).", "Our DFT code, r²SCAN single point with band energies (12 atoms, 80 k-points, bands at 21 k-points): 25 s on 4 vCPUs (AMD EPYC).", "Our DFT code, HSE06 single point with band energies (12 atoms, 48 k-points, bands at 1 k-point): 3.1 min on 16 vCPUs (AMD EPYC).", "Our DFT code, r²SCAN single point with band energies (12 atoms, 70 k-points, bands at 4 k-points): 17 s on 4 vCPUs (AMD EPYC).", "Our DFT code, r²SCAN DFPT Γ-point phonons, permittivity and Born charges with their ground state (12 atoms, 80 k-points, further k-points of its own for the field's response): 2.4 min on 16 vCPUs (AMD EPYC).", "pydefect, finite-size charge corrections, 47 runs: 2 to 4 s each on 4 vCPUs (AMD EPYC), summing to 1.8 min.", "Its runs, timed or not, include those on the perfect crystal, and the semilocal search for the defect's structures."]}}